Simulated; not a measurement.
{"formula": "MnAu8In2", "space_group": "C2/m", "property": "orbital make-up of the electronic states", "method": {"name": "r²SCAN, with Löwdin's projections of the states", "program": "our DFT code", "known_error": "In our tests on 61 crystals, our DFT code and VASP agreed within 0.05 eV on a centre and 1 point on a share nine times in ten, but another choice of orbitals often changes a share by 10 to 60% of itself, and typically moves a centre by 0.1 eV, or by 0.3 for an early metal's d and 0.7 for a metal's p."}, "notes": ["Our DFT code projects the states on free atoms' orbitals, made orthogonal by Löwdin's method, and our own script averages over energy, so counts and shares are approximate.", "A shell's centre is the mean energy of the middle 80% of its filled states, over all its element's atoms, and its marks are the means around their 10% and 90% points. Its count includes its share of the bonds, so a formally empty shell has one too.", "Energies are from the Fermi level, and states are counted down to −12 eV, or −17 for In 5s and In 5p. A shell may have gaps between its marks, so its centre is a mean and needn't be a level. Weight in a distant band can pull a mark far out, and the centre too.", "Densities of states are of both spins, and are converged to about 5%, except beside narrow peaks and in dips. Those at the Fermi level are averaged over about 0.1 eV, so beside a steep edge they take in its tail.", "The rest of the states lies in shells that aren't named, such as most elements' outer s, or in no orbital, as between the atoms. Most metals' empty p shells aren't projected on, so their neighbours' counts and shares take in part of that weight.", "These states are calculated without spin–orbit coupling, which would split Au 5d and In 5p.", "The remaining notes are on the crystal's structure and ground state.", "r²SCAN can give a metal moments that are too large, or that the real one lacks, and can choose the wrong order."], "values": {"filled_shells": {"Mn 3d": {"electrons_per_atom": 5.5, "centre_eV": -3.64, "lower_mark_eV": -5.6, "upper_mark_eV": -2.0}, "Au 5d": {"electrons_per_atom": 9.7, "centre_eV": -4.7, "lower_mark_eV": -6.4, "upper_mark_eV": -2.9}, "In 5s": {"electrons_per_atom": 1.3, "centre_eV": -6.38, "lower_mark_eV": -9.2, "upper_mark_eV": -1.1}, "In 5p": {"electrons_per_atom": 2.5, "centre_eV": -4.18, "lower_mark_eV": -7.5, "upper_mark_eV": -0.6}}, "states_at_the_fermi_level_per_eV_per_atom": 0.29, "mean_states_per_eV_per_atom_in_ranges_from_the_fermi_level": {"−1.5 to 0 eV": 0.31, "−0.3 to 0 eV": 0.3, "0 to 0.3 eV": 0.29, "0 to 1.5 eV": 0.34}, "shares_at_the_fermi_level_percent": {"In 5p": 24, "Au 5d": 19, "Mn 3d": 11, "In 5s": 8, "the rest": 39}, "states_at_the_fermi_level_per_eV_per_atom_of_its_element": {"Mn 3d": 0.34, "Au 5d": 0.076, "In 5s": 0.13, "In 5p": 0.37}}, "structure": {"cell": {"a": 15.382, "b": 4.225, "c": 6.245, "beta": 101.15}, "sites": [["Mn", "2a", 0, 0, 0], ["Au", "4i", 0.0863, 0, 0.4399], ["Au", "4i", 0.1679, 0, 0.8935], ["Au", "4i", 0.271, 0, 0.3546], ["Au", "4i", 0.4626, 0, 0.2577], ["In", "4i", 0.3541, 0, 0.8136]], "relaxed_in": "r²SCAN", "starting_structure": "a calculated one from the Alexandria database"}, "ground_state": {"method": "r²SCAN", "program": "our DFT code", "energy_above_hull_meV_per_atom": 49, "magnetic_order": "antiferromagnetic"}, "notes_on_the_results": {"notes": ["Within 1.5 eV of the Fermi level the density of states, per eV and atom and averaged over about 0.1 eV, is highest (0.40) at +0.90 eV. Within 1.5 eV of the Fermi level it is lowest (0.28) at +0.10 eV."]}, "run_times": {"this_property": ["Our DFT code, r²SCAN single point with density of states (22 atoms, 162 k-points, 880-point k-mesh for the density of states, spin-polarised): 93 s on 16 vCPUs (AMD EPYC)."]}}